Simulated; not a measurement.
{"formula": "Zn3BeS4", "space_group": "I-42m", "property": "dielectric response", "method": {"name": "r²SCAN perturbation theory, at 0 K", "program": "dft", "known_error": "In our tests against measurements, in r²SCAN, electronic permittivities of main-group and closed-shell compounds were typically 4% too high (65 crystals), and static ones under 20 were 4% off (85, mostly measured at room temperature)."}, "notes": ["The indices and the reflectance, at normal incidence, hold well below the gap and above the vibrations, and the polarisability is by Clausius and Mossotti's relation. A single permittivity is a mean over directions, and the single index and the reflectance follow from the mean electronic permittivity. The principal indices are listed lowest first, and the birefringence is their spread.", "Tensors have x along a and y in the plane of a and b, and a Born tensor is that of the atom at its site's listed position, with a row for each direction of the field. An element's sites are numbered in the structure's order.", "The listed frequencies are harmonic, at Γ and transverse, with each degenerate set given once. Stability away from Γ wasn't calculated.", "The static permittivity is for a cell that keeps its shape, so it leaves out any part from a piezoelectric strain.", "The remaining notes are on the crystal's structure and ground state.", "The gap in r²SCAN is typically 20 to 30% too narrow, by our tests."], "caution": "Some of these results are doubtful; see the notes after them.", "values": {"static_permittivity": 8.31, "electronic_permittivity": 5.33, "ionic_permittivity": 2.98, "refractive_index": 2.31, "principal_refractive_indices": [2.304, 2.311, 2.311], "birefringence": 0.007, "reflectance_below_the_gap": 0.156, "electronic_polarisability_Å3_per_formula_unit": 20.5, "static_permittivity_tensor": [[8.34, 0, 0], [0, 8.34, 0], [0, 0, 8.24]], "electronic_permittivity_tensor": [[5.34, 0, 0], [0, 5.34, 0], [0, 0, 5.31]], "born_charges_e": [{"site": "Zn1", "mean": 1.98, "tensor": [[2.06, 0, 0], [0, 2.06, 0], [0, 0, 1.84]]}, {"site": "Zn2", "mean": 1.95, "tensor": [[1.92, -0.09, 0], [0.09, 1.92, 0], [0, 0, 2.02]]}, {"site": "Be", "mean": 1.78, "tensor": [[1.78, 0, 0], [0, 1.78, 0], [0, 0, 1.77]]}, {"site": "S", "mean": -1.92, "tensor": [[-1.92, -0.07, 0.11], [-0.07, -1.92, 0.11], [0.08, 0.08, -1.91]]}], "infrared_active_frequencies_cm-1": [105, 140, 148, 246, 261, 312, 314, 318, 497, 515], "permittivity_that_each_adds": [0.0, 0.07, 0.1, 1.07, 0.6, 0.03, 0.29, 0.09, 0.51, 0.22], "other_optical_frequencies_cm-1": [112, 309, 312, 340, 359], "highest_polar_longitudinal_frequency_cm-1": 551}, "structure": {"cell": {"a": 5.262, "c": 10.485}, "sites": [["Zn", "2a", 0, 0, 0], ["Zn", "4d", 0, 0.5, 0.25], ["Be", "2b", 0, 0, 0.5], ["S", "8i", 0.2329, 0.2329, 0.382]], "relaxed_in": "r²SCAN", "starting_structure": "a calculated one from the Alexandria database"}, "ground_state": {"method": "r²SCAN", "program": "dft", "energy_above_hull_meV_per_atom": 12, "magnetic_order": "none"}, "notes_on_the_results": {"notes": ["The k-mesh may be coarse for the vibrations. It wasn't refined further, since a small error in their forces would change the static permittivity by under 4%.", "Of the 2.98 that the ions add to the mean permittivity, 1.07 comes from the vibration at 246 cm⁻¹ (kinetic energy 47% S and 47% Zn), 0.60 from that at 261 cm⁻¹ (51% Zn and 46% S) and 0.51 from that at 497 cm⁻¹ (88% Be and 12% S). The polar vibrations' mean frequency, weighted by what each adds and taken over inverse squares, is 276 cm⁻¹. That leaves out those under 148 cm⁻¹, which together add only 0.07.", "The lowest optical vibration's kinetic energy is 82% Zn and 18% S, and the highest one's 87% Be and 12% S."]}, "run_times": {"this_property": ["r²SCAN DFPT Γ-point phonons, permittivity and Born charges with their ground state (8 atoms, 75 k-points, 75-point k-mesh for the density and further k-points of its own for the field's response): 39 s on 4 vCPUs (AMD EPYC)."]}}